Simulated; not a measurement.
{"material": "amorphous Ca₀.₆Al₀.₄O₁.₂ on 4H-SiC", "family": "amorphous insulators on GaN and silicon carbide", "design": {"channel": "4H-SiC", "host": "Ca", "guest": "Al", "share": 0.4, "nitrogen": 0}, "what": "one periodic stack of amorphous Ca₀.₆Al₀.₄O₁.₂ and 4H-SiC(0001), with two interfaces", "formula": "Al20Ca30C120H24O72Si120", "method": "Quenched from the melt with the learned potential PET-MAD, and partly relaxed in r²SCAN with the channel's inner planes held. The barriers use this stack's line-up, HSE06 edges for the channel, and dielectric-dependent PBE0 edges for the vibrating glass. The channel is two mirrored halves, whose backs are capped with hydrogen and face each other across a gap.", "check_against_measurements": {"summary": "Barriers for holes were compared with 18 photoemission values from three groups, mostly of simple oxides on GaN. A change of insulator within one group's values was 0.63 eV off, against 1.03 eV for predicting no change, but among the metal oxides alone it was hardly better than predicting no change. Barriers for electrons failed the same check (1.6 eV off, no better than no change), and oxynitrides, the interface's own dipole and the other properties are unchecked.", "properties": {"barrier for holes": {"bar": "missed, with an error in a change of 0.63 eV, where 0.5 was allowed and predicting no change gives 1.03", "least_change_taken_as_resolved": "0.65 eV"}}, "failed": {"barrier for electrons": "an error in a change of 1.63 eV, against a bar of 0.50 and 1.60 for predicting no change"}}, "known_limit": "Against 12 measured cases on GaN and SiC, ten of this method's conduction edges were within about 0.8 eV, as often high as low. MgO's was about 3 eV too low, and that of an oxide of Al and Ti 1.5 eV too high. So a change in the barrier for electrons between insulators was no better than predicting none.", "caveats": ["By our own rule, a cell is partly crystallised if its cations' strongest Bragg peak is over half a perfect crystal's. Glassy ones have 0.15 to 0.4 of it, and some lie between.", "The hybrid's gaps of these glasses can miss those of real films by about 2 eV either way. Silica's is 9.9 eV against a measured 8.9 (Afanas'ev and Stesmans, 2000), and MgO's barriers on GaN are 2.3 eV for holes and 0.1 for electrons, against a measured 1.2 and 2.8 (Supardan and colleagues, 2019)."], "quench_ps": 14.4, "partly_crystallised": false, "strongest_bragg_peak_of_the_cations": 0.276, "barriers_ev": {"electrons": 0.212, "holes": 2.643}, "r2scan_gap_at_one_k_point_ev": 1.507, "largest_force_left_ev_angstrom": 0.619, "structure_from_learned_potential": {"lattice_angstrom": [[9.228, 5.328, 0.0], [-9.228, 5.328, 0.0], [0.0, 0.0, 48.32]], "sites_fractional": [["Si", 0.9971, 0.5025, 0.5687], ["Si", 0.1653, 0.8376, 0.5675], ["Si", 0.9962, 0.0001, 0.567], ["Si", 0.171, 0.3371, 0.5667], ["Si", 0.3343, 0.6644, 0.5676], ["Si", 0.3324, 0.1672, 0.5653], ["Si", 0.4977, 0.4996, 0.5652], ["Si", 0.6633, 0.8304, 0.569], ["Si", 0.4949, 0.9907, 0.5684], ["Si", 0.6608, 0.3346, 0.5678], ["Si", 0.8327, 0.6669, 0.5671], ["Si", 0.8331, 0.1645, 0.5687], ["C", 0.1667, 0.6689, 0.5557], ["C", 0.3337, 1.0, 0.5542], ["C", 0.1647, 0.1665, 0.5539], ["C", 0.3326, 0.5009, 0.5527], ["C", 0.4991, 0.8303, 0.5541], ["C", 0.4974, 0.3326, 0.553], ["C", 0.6661, 0.6673, 0.5541], ["C", 0.8297, 0.9979, 0.5549], ["C", 0.6639, 0.1649, 0.5563], ["C", 0.8303, 0.4983, 0.5544], ["C", 0.999, 0.8348, 0.5538], ["C", 0.9995, 0.334, 0.5555], ["Si", 0.1666, 0.6671, 0.5158], ["Si", 0.3336, 0.9997, 0.515], ["Si", 0.1661, 0.1666, 0.5148], ["Si", 0.3331, 0.5005, 0.5145], ["Si", 0.5, 0.8327, 0.5153], ["Si", 0.4998, 0.3331, 0.5144], ["Si", 0.6667, 0.6674, 0.5152], ["Si", 0.8323, 0.9993, 0.5155], ["Si", 0.6662, 0.1663, 0.516], ["Si", 0.8327, 0.4994, 0.5154], ["Si", 0.9998, 0.8336, 0.515], ["Si", 0.9996, 0.3335, 0.5157], ["C", 0.1667, 0.5, 0.5021], ["C", 0.3333, 0.8333, 0.5021], ["C", 0.1667, 1.0, 0.5021], ["C", 0.3333, 0.3333, 0.5021], ["C", 0.5, 0.6667, 0.5021], ["C", 0.5, 0.1667, 0.5021], ["C", 0.6667, 0.5, 0.5021], ["C", 0.8333, 0.8333, 0.5021], ["C", 0.6667, 1.0, 0.5021], ["C", 0.8333, 0.3333, 0.5021], ["C", 0.0, 0.6667, 0.5021], ["C", 0.0, 0.1667, 0.5021], ["Si", 0.1667, 0.5, 0.4629], ["Si", 0.3333, 0.8333, 0.4629], ["Si", 0.1667, 1.0, 0.4629], ["Si", 0.3333, 0.3333, 0.4629], ["Si", 0.5, 0.6667, 0.4629], ["Si", 0.5, 0.1667, 0.4629], ["Si", 0.6667, 0.5, 0.4629], ["Si", 0.8333, 0.8333, 0.4629], ["Si", 0.6667, 1.0, 0.4629], ["Si", 0.8333, 0.3333, 0.4629], ["Si", 0.0, 0.6667, 0.4629], ["Si", 0.0, 0.1667, 0.4629], ["C", 0.1667, 0.6667, 0.4499], ["C", 0.3333, 0.0, 0.4499], ["C", 0.1667, 0.1667, 0.4499], ["C", 0.3333, 0.5, 0.4499], ["C", 0.5, 0.8333, 0.4499], ["C", 0.5, 0.3333, 0.4499], ["C", 0.6667, 0.6667, 0.4499], ["C", 0.8333, 0.0, 0.4499], ["C", 0.6667, 0.1667, 0.4499], ["C", 0.8333, 0.5, 0.4499], ["C", 0.0, 0.8333, 0.4499], ["C", 0.0, 0.3333, 0.4499], ["Si", 0.1667, 0.6667, 0.4108], ["Si", 0.3333, 0.0, 0.4108], ["Si", 0.1667, 0.1667, 0.4108], ["Si", 0.3333, 0.5, 0.4108], ["Si", 0.5, 0.8333, 0.4108], ["Si", 0.5, 0.3333, 0.4108], ["Si", 0.6667, 0.6667, 0.4108], ["Si", 0.8333, 0.0, 0.4108], ["Si", 0.6667, 0.1667, 0.4108], ["Si", 0.8333, 0.5, 0.4108], ["Si", 0.0, 0.8333, 0.4108], ["Si", 0.0, 0.3333, 0.4108], ["C", 1.0, 0.5, 0.3979], ["C", 0.1667, 0.8333, 0.3979], ["C", 0.0, 0.0, 0.3979], ["C", 0.1667, 0.3333, 0.3979], ["C", 0.3333, 0.6667, 0.3979], ["C", 0.3333, 0.1667, 0.3979], ["C", 0.5, 0.5, 0.3979], ["C", 0.6667, 0.8333, 0.3979], ["C", 0.5, 1.0, 0.3979], ["C", 0.6667, 0.3333, 0.3979], ["C", 0.8333, 0.6667, 0.3979], ["C", 0.8333, 0.1667, 0.3979], ["Si", 1.0, 0.5, 0.3587], ["Si", 0.1667, 0.8333, 0.3587], ["Si", 0.0, 0.0, 0.3587], ["Si", 0.1667, 0.3333, 0.3587], ["Si", 0.3333, 0.6667, 0.3587], ["Si", 0.3333, 0.1667, 0.3587], ["Si", 0.5, 0.5, 0.3587], ["Si", 0.6667, 0.8333, 0.3587], ["Si", 0.5, 1.0, 0.3587], ["Si", 0.6667, 0.3333, 0.3587], ["Si", 0.8333, 0.6667, 0.3587], ["Si", 0.8333, 0.1667, 0.3587], ["C", 0.1667, 0.6667, 0.3457], ["C", 0.3333, 0.0, 0.3457], ["C", 0.1667, 0.1667, 0.3457], ["C", 0.3333, 0.5, 0.3457], ["C", 0.5, 0.8333, 0.3457], ["C", 0.5, 0.3333, 0.3457], ["C", 0.6667, 0.6667, 0.3457], ["C", 0.8333, 0.0, 0.3457], ["C", 0.6667, 0.1667, 0.3457], ["C", 0.8333, 0.5, 0.3457], ["C", 0.0, 0.8333, 0.3457], ["C", 0.0, 0.3333, 0.3457], ["H", 0.1667, 0.6667, 0.3235], ["H", 0.3333, 0.0, 0.3235], ["H", 0.1667, 0.1667, 0.3235], ["H", 0.3333, 0.5, 0.3235], ["H", 0.5, 0.8333, 0.3235], ["H", 0.5, 0.3333, 0.3235], ["H", 0.6667, 0.6667, 0.3235], ["H", 0.8333, 0.0, 0.3235], ["H", 0.6667, 0.1667, 0.3235], ["H", 0.8333, 0.5, 0.3235], ["H", 0.0, 0.8333, 0.3235], ["H", 0.0, 0.3333, 0.3235], ["Si", 0.0014, 0.5026, 0.0078], ["Si", 0.1635, 0.8317, 0.9982], ["Si", 0.0069, 0.009, 0.0012], ["Si", 0.1729, 0.3362, 0.0], ["Si", 0.3314, 0.6657, 0.9988], ["Si", 0.3356, 0.1722, 0.9988], ["Si", 0.4988, 0.5052, 0.0], ["Si", 0.6702, 0.8388, 0.0003], ["Si", 0.5012, 0.0027, 0.9976], ["Si", 0.6658, 0.3372, 0.999], ["Si", 0.8371, 0.6784, 0.9994], ["Si", 0.8342, 0.1689, 0.9983], ["C", 0.1681, 0.6692, 0.0135], ["C", 0.3328, 0.0005, 0.0115], ["C", 0.1706, 0.172, 0.0139], ["C", 0.3337, 0.5031, 0.0136], ["C", 0.5, 0.8348, 0.0118], ["C", 0.502, 0.3388, 0.0128], ["C", 0.668, 0.67, 0.0129], ["C", 0.8358, 0.0051, 0.0133], ["C", 0.6679, 0.1703, 0.0119], ["C", 0.8349, 0.5066, 0.012], ["C", 0.0023, 0.8378, 0.0132], ["C", 0.0024, 0.3349, 0.0124], ["Si", 0.168, 0.6681, 0.0528], ["Si", 0.3333, 0.0003, 0.051], ["Si", 0.168, 0.1676, 0.0523], ["Si", 0.3338, 0.5005, 0.0522], ["Si", 0.5001, 0.8337, 0.0514], ["Si", 0.4998, 0.3336, 0.0517], ["Si", 0.6668, 0.6674, 0.052], ["Si", 0.8332, 0.0008, 0.0521], ["Si", 0.6659, 0.1663, 0.0513], ["Si", 0.8327, 0.5014, 0.0525], ["Si", 0.0006, 0.8345, 0.052], ["Si", 0.0004, 0.3325, 0.0526], ["C", 0.1667, 0.5, 0.065], ["C", 0.3333, 0.8333, 0.065], ["C", 0.1667, 1.0, 0.065], ["C", 0.3333, 0.3333, 0.065], ["C", 0.5, 0.6667, 0.065], ["C", 0.5, 0.1667, 0.065], ["C", 0.6667, 0.5, 0.065], ["C", 0.8333, 0.8333, 0.065], ["C", 0.6667, 1.0, 0.065], ["C", 0.8333, 0.3333, 0.065], ["C", 0.0, 0.6667, 0.065], ["C", 0.0, 0.1667, 0.065], ["Si", 0.1667, 0.5, 0.1042], ["Si", 0.3333, 0.8333, 0.1042], ["Si", 0.1667, 1.0, 0.1042], ["Si", 0.3333, 0.3333, 0.1042], ["Si", 0.5, 0.6667, 0.1042], ["Si", 0.5, 0.1667, 0.1042], ["Si", 0.6667, 0.5, 0.1042], ["Si", 0.8333, 0.8333, 0.1042], ["Si", 0.6667, 1.0, 0.1042], ["Si", 0.8333, 0.3333, 0.1042], ["Si", 0.0, 0.6667, 0.1042], ["Si", 0.0, 0.1667, 0.1042], ["C", 0.1667, 0.6667, 0.1173], ["C", 0.3333, 0.0, 0.1173], ["C", 0.1667, 0.1667, 0.1173], ["C", 0.3333, 0.5, 0.1173], ["C", 0.5, 0.8333, 0.1173], ["C", 0.5, 0.3333, 0.1173], ["C", 0.6667, 0.6667, 0.1173], ["C", 0.8333, 0.0, 0.1173], ["C", 0.6667, 0.1667, 0.1173], ["C", 0.8333, 0.5, 0.1173], ["C", 0.0, 0.8333, 0.1173], ["C", 0.0, 0.3333, 0.1173], ["Si", 0.1667, 0.6667, 0.1563], ["Si", 0.3333, 0.0, 0.1563], ["Si", 0.1667, 0.1667, 0.1563], ["Si", 0.3333, 0.5, 0.1563], ["Si", 0.5, 0.8333, 0.1563], ["Si", 0.5, 0.3333, 0.1563], ["Si", 0.6667, 0.6667, 0.1563], ["Si", 0.8333, 0.0, 0.1563], ["Si", 0.6667, 0.1667, 0.1563], ["Si", 0.8333, 0.5, 0.1563], ["Si", 0.0, 0.8333, 0.1563], ["Si", 0.0, 0.3333, 0.1563], ["C", 1.0, 0.5, 0.1692], ["C", 0.1667, 0.8333, 0.1692], ["C", 0.0, 0.0, 0.1692], ["C", 0.1667, 0.3333, 0.1692], ["C", 0.3333, 0.6667, 0.1692], ["C", 0.3333, 0.1667, 0.1692], ["C", 0.5, 0.5, 0.1692], ["C", 0.6667, 0.8333, 0.1692], ["C", 0.5, 1.0, 0.1692], ["C", 0.6667, 0.3333, 0.1692], ["C", 0.8333, 0.6667, 0.1692], ["C", 0.8333, 0.1667, 0.1692], ["Si", 1.0, 0.5, 0.2084], ["Si", 0.1667, 0.8333, 0.2084], ["Si", 0.0, 0.0, 0.2084], ["Si", 0.1667, 0.3333, 0.2084], ["Si", 0.3333, 0.6667, 0.2084], ["Si", 0.3333, 0.1667, 0.2084], ["Si", 0.5, 0.5, 0.2084], ["Si", 0.6667, 0.8333, 0.2084], ["Si", 0.5, 1.0, 0.2084], ["Si", 0.6667, 0.3333, 0.2084], ["Si", 0.8333, 0.6667, 0.2084], ["Si", 0.8333, 0.1667, 0.2084], ["C", 0.1667, 0.6667, 0.2215], ["C", 0.3333, 0.0, 0.2215], ["C", 0.1667, 0.1667, 0.2215], ["C", 0.3333, 0.5, 0.2215], ["C", 0.5, 0.8333, 0.2215], ["C", 0.5, 0.3333, 0.2215], ["C", 0.6667, 0.6667, 0.2215], ["C", 0.8333, 0.0, 0.2215], ["C", 0.6667, 0.1667, 0.2215], ["C", 0.8333, 0.5, 0.2215], ["C", 0.0, 0.8333, 0.2215], ["C", 0.0, 0.3333, 0.2215], ["H", 0.1667, 0.6667, 0.2436], ["H", 0.3333, 0.0, 0.2436], ["H", 0.1667, 0.1667, 0.2436], ["H", 0.3333, 0.5, 0.2436], ["H", 0.5, 0.8333, 0.2436], ["H", 0.5, 0.3333, 0.2436], ["H", 0.6667, 0.6667, 0.2436], ["H", 0.8333, 0.0, 0.2436], ["H", 0.6667, 0.1667, 0.2436], ["H", 0.8333, 0.5, 0.2436], ["H", 0.0, 0.8333, 0.2436], ["H", 0.0, 0.3333, 0.2436], ["Al", 0.4739, 0.9672, 0.8935], ["Ca", 0.0112, 0.402, 0.8278], ["O", 0.8451, 0.4693, 0.7733], ["O", 0.4803, 0.6575, 0.6456], ["Al", 0.8551, 0.8707, 0.9525], ["Ca", 0.3215, 0.4284, 0.875], ["O", 0.5256, 0.67, 0.7658], ["O", 0.8449, 0.7527, 0.6588], ["O", 0.9653, 0.6382, 0.896], ["Ca", 0.3906, 0.4855, 0.6787], ["O", 0.6758, 0.8641, 0.8097], ["Ca", 0.6661, 0.5179, 0.9385], ["O", 0.5276, 0.2066, 0.8146], ["O", 0.6508, 0.0177, 0.9067], ["O", 0.1066, 0.2898, 0.852], ["O", 0.7666, 0.6525, 0.7398], ["O", 0.6823, 0.3864, 0.9037], ["O", 0.3143, 0.6537, 0.9658], ["Ca", 0.9991, 0.6896, 0.6309], ["O", 0.9233, 0.368, 0.9131], ["Al", 0.0129, 0.5043, 0.7609], ["O", 0.9827, 0.3569, 0.7389], ["O", 0.148, 0.8053, 0.9653], ["Ca", 0.3497, 0.0822, 0.8516], ["O", 0.3231, 0.7851, 0.6495], ["O", 0.3198, 0.0043, 0.756], ["O", 0.4494, 0.3164, 0.8636], ["O", 0.6199, 0.954, 0.6499], ["O", 0.0275, 0.5807, 0.6721], ["Al", 0.3342, 0.4202, 0.9432], ["O", 0.0062, 0.0102, 0.6014], ["O", 0.8371, 0.6706, 0.6002], ["O", 0.9945, 0.5104, 0.6024], ["O", 0.8452, 0.0033, 0.8642], ["O", 0.8244, 0.3972, 0.8539], ["Al", 0.6165, 0.6818, 0.7343], ["O", 0.6766, 0.3578, 0.966], ["O", 0.4393, 0.1106, 0.9007], ["O", 0.4284, 0.3742, 0.9184], ["O", 0.8358, 0.702, 0.9652], ["Ca", 0.7, 0.2111, 0.9362], ["O", 0.5552, 0.3586, 0.7607], ["Ca", 0.0302, 0.3828, 0.6949], ["Al", 0.8268, 0.0207, 0.7981], ["O", 0.3853, 0.2058, 0.7125], ["O", 0.3506, 0.6555, 0.6015], ["Ca", 0.0153, 0.3451, 0.6239], ["O", 0.7255, 0.6239, 0.796], ["Ca", 0.8395, 0.9608, 0.6413], ["Ca", 0.0592, 0.2527, 0.7721], ["O", 0.48, 0.9597, 0.8575], ["Ca", 0.5505, 0.7888, 0.8498], ["Al", 0.1615, 0.0178, 0.6154], ["Al", 0.498, 0.2954, 0.8968], ["O", 0.6182, 0.1259, 0.7315], ["O", 0.5095, 0.2035, 0.6481], ["Al", 0.5941, 0.6797, 0.7992], ["O", 0.1631, 0.8632, 0.6014], ["O", 0.4861, 0.4868, 0.5987], ["O", 0.1817, 0.3362, 0.9664], ["O", 0.325, 0.1631, 0.6003], ["Ca", 0.3493, 0.9964, 0.6617], ["O", 0.4885, 0.5159, 0.966], ["O", 0.2411, 0.4639, 0.9177], ["Al", 0.2041, 0.8531, 0.7334], ["Ca", 0.6855, 0.1578, 0.8422], ["O", 0.1212, 0.0176, 0.8598], ["Ca", 0.4941, 0.8271, 0.6868], ["Ca", 0.9384, 0.8575, 0.7626], ["O", 0.2766, 0.5987, 0.6992], ["O", 0.3425, 0.9194, 0.7069], ["Ca", 0.6639, 0.6325, 0.629], ["O", 0.0064, 0.0116, 0.9676], ["O", 0.4839, 0.5143, 0.7203], ["Ca", 0.2992, 0.5665, 0.7478], ["Al", 0.0239, 0.1004, 0.8472], ["O", 0.8243, 0.1835, 0.805], ["Ca", 0.3518, 0.1821, 0.7855], ["Al", 0.3436, 0.4948, 0.6222], ["Ca", 0.6801, 0.2241, 0.7741], ["O", 0.3351, 0.1824, 0.9659], ["O", 0.6546, 0.825, 0.6032], ["Al", 0.4856, 0.812, 0.6253], ["O", 0.3389, 0.826, 0.9121], ["O", 0.8749, 0.9227, 0.9179], ["Al", 0.2099, 0.6244, 0.6664], ["O", 0.5063, 0.0037, 0.9638], ["O", 0.8381, 0.1592, 0.6027], ["Ca", 0.9034, 0.6857, 0.6965], ["O", 0.8667, 0.0198, 0.7623], ["O", 0.0621, 0.8837, 0.7225], ["O", 0.1999, 0.4684, 0.6508], ["O", 0.6889, 0.8452, 0.9662], ["Ca", 0.14, 0.6185, 0.9272], ["O", 0.6327, 0.3319, 0.6015], ["O", 0.1259, 0.6763, 0.7459], ["Ca", 0.3096, 0.9969, 0.942], ["Al", 0.4422, 0.0856, 0.726], ["Ca", 0.1267, 0.0787, 0.6924], ["Al", 0.8595, 0.4509, 0.8898], ["Ca", 0.6518, 0.1494, 0.6261], ["O", 0.6591, 0.8287, 0.7141], ["Al", 0.7194, 0.5234, 0.7668], ["O", 0.8487, 0.1803, 0.9652], ["O", 0.1515, 0.004, 0.6508], ["Ca", 0.0174, 0.2433, 0.931], ["Ca", 0.9595, 0.8302, 0.8833], ["Ca", 0.4971, 0.7921, 0.9377], ["Ca", 0.7917, 0.0668, 0.7214], ["Al", 0.4714, 0.2949, 0.6226], ["O", 0.4836, 0.9612, 0.602], ["O", 0.1206, 0.4819, 0.7861], ["O", 0.0003, 0.0599, 0.8105], ["O", 0.4947, 0.5812, 0.8285], ["Al", 0.7471, 0.9311, 0.8953], ["O", 0.3929, 0.3755, 0.6422], ["O", 0.6062, 0.7516, 0.8922], ["O", 0.9636, 0.1509, 0.6853], ["Al", 0.4243, 0.3469, 0.7359], ["O", 0.2732, 0.3058, 0.7566], ["O", 0.1927, 0.3546, 0.6004], ["Ca", 0.6246, 0.4422, 0.833]]}, "structure_after_r2scan": {"lattice_angstrom": [[9.228, 5.328, 0.0], [-9.228, 5.328, 0.0], [0.0, 0.0, 48.32]], "sites_fractional": [["Si", 0.9984, 0.5042, 0.5682], ["Si", 0.1662, 0.8365, 0.5667], ["Si", 0.9994, 0.0003, 0.5673], ["Si", 0.1724, 0.3367, 0.5666], ["Si", 0.3346, 0.6639, 0.5674], ["Si", 0.3342, 0.1672, 0.565], ["Si", 0.4999, 0.5006, 0.5653], ["Si", 0.6642, 0.8304, 0.5689], ["Si", 0.4939, 0.989, 0.5681], ["Si", 0.6621, 0.3347, 0.5676], ["Si", 0.8344, 0.6675, 0.5676], ["Si", 0.8339, 0.1639, 0.5687], ["C", 0.1681, 0.6687, 0.5552], ["C", 0.3345, 0.0, 0.5539], ["C", 0.1662, 0.1665, 0.5539], ["C", 0.3341, 0.5009, 0.5528], ["C", 0.4997, 0.8297, 0.5541], ["C", 0.4986, 0.3332, 0.5531], ["C", 0.6678, 0.6677, 0.5543], ["C", 0.8318, 0.9981, 0.5553], ["C", 0.6644, 0.1642, 0.5566], ["C", 0.831, 0.4989, 0.5544], ["C", 0.9995, 0.8344, 0.5538], ["C", 0.0002, 0.334, 0.5557], ["Si", 0.167, 0.6671, 0.5156], ["Si", 0.3337, 0.9997, 0.5149], ["Si", 0.1663, 0.1665, 0.5149], ["Si", 0.3335, 0.5005, 0.5145], ["Si", 0.5001, 0.8324, 0.5152], ["Si", 0.4999, 0.3333, 0.5145], ["Si", 0.6671, 0.6674, 0.5153], ["Si", 0.8328, 0.9992, 0.5156], ["Si", 0.6663, 0.166, 0.516], ["Si", 0.8327, 0.4996, 0.5154], ["Si", 0.9996, 0.8334, 0.5151], ["Si", 0.9997, 0.3334, 0.5158], ["C", 0.1667, 0.5, 0.5021], ["C", 0.3333, 0.8333, 0.5021], ["C", 0.1667, 1.0, 0.5021], ["C", 0.3333, 0.3333, 0.5021], ["C", 0.5, 0.6667, 0.5021], ["C", 0.5, 0.1667, 0.5021], ["C", 0.6667, 0.5, 0.5021], ["C", 0.8333, 0.8333, 0.5021], ["C", 0.6667, 1.0, 0.5021], ["C", 0.8333, 0.3333, 0.5021], ["C", 0.0, 0.6667, 0.5021], ["C", 0.0, 0.1667, 0.5021], ["Si", 0.1667, 0.5, 0.4629], ["Si", 0.3333, 0.8333, 0.4629], ["Si", 0.1667, 1.0, 0.4629], ["Si", 0.3333, 0.3333, 0.4629], ["Si", 0.5, 0.6667, 0.4629], ["Si", 0.5, 0.1667, 0.4629], ["Si", 0.6667, 0.5, 0.4629], ["Si", 0.8333, 0.8333, 0.4629], ["Si", 0.6667, 1.0, 0.4629], ["Si", 0.8333, 0.3333, 0.4629], ["Si", 0.0, 0.6667, 0.4629], ["Si", 0.0, 0.1667, 0.4629], ["C", 0.1667, 0.6667, 0.4499], ["C", 0.3333, 0.0, 0.4499], ["C", 0.1667, 0.1667, 0.4499], ["C", 0.3333, 0.5, 0.4499], ["C", 0.5, 0.8333, 0.4499], ["C", 0.5, 0.3333, 0.4499], ["C", 0.6667, 0.6667, 0.4499], ["C", 0.8333, 0.0, 0.4499], ["C", 0.6667, 0.1667, 0.4499], ["C", 0.8333, 0.5, 0.4499], ["C", 0.0, 0.8333, 0.4499], ["C", 0.0, 0.3333, 0.4499], ["Si", 0.1667, 0.6667, 0.4108], ["Si", 0.3333, 0.0, 0.4108], ["Si", 0.1667, 0.1667, 0.4108], ["Si", 0.3333, 0.5, 0.4108], ["Si", 0.5, 0.8333, 0.4108], ["Si", 0.5, 0.3333, 0.4108], ["Si", 0.6667, 0.6667, 0.4108], ["Si", 0.8333, 0.0, 0.4108], ["Si", 0.6667, 0.1667, 0.4108], ["Si", 0.8333, 0.5, 0.4108], ["Si", 0.0, 0.8333, 0.4108], ["Si", 0.0, 0.3333, 0.4108], ["C", 1.0, 0.5, 0.3979], ["C", 0.1667, 0.8333, 0.3979], ["C", 0.0, 0.0, 0.3979], ["C", 0.1667, 0.3333, 0.3979], ["C", 0.3333, 0.6667, 0.3979], ["C", 0.3333, 0.1667, 0.3979], ["C", 0.5, 0.5, 0.3979], ["C", 0.6667, 0.8333, 0.3979], ["C", 0.5, 1.0, 0.3979], ["C", 0.6667, 0.3333, 0.3979], ["C", 0.8333, 0.6667, 0.3979], ["C", 0.8333, 0.1667, 0.3979], ["Si", 1.0, 0.5, 0.3587], ["Si", 0.1667, 0.8333, 0.3587], ["Si", 0.0, 0.0, 0.3587], ["Si", 0.1667, 0.3333, 0.3587], ["Si", 0.3333, 0.6667, 0.3587], ["Si", 0.3333, 0.1667, 0.3587], ["Si", 0.5, 0.5, 0.3587], ["Si", 0.6667, 0.8333, 0.3587], ["Si", 0.5, 1.0, 0.3587], ["Si", 0.6667, 0.3333, 0.3587], ["Si", 0.8333, 0.6667, 0.3587], ["Si", 0.8333, 0.1667, 0.3587], ["C", 0.1667, 0.6667, 0.3457], ["C", 0.3333, 0.0, 0.3457], ["C", 0.1667, 0.1667, 0.3457], ["C", 0.3333, 0.5, 0.3457], ["C", 0.5, 0.8333, 0.3457], ["C", 0.5, 0.3333, 0.3457], ["C", 0.6667, 0.6667, 0.3457], ["C", 0.8333, 0.0, 0.3457], ["C", 0.6667, 0.1667, 0.3457], ["C", 0.8333, 0.5, 0.3457], ["C", 0.0, 0.8333, 0.3457], ["C", 0.0, 0.3333, 0.3457], ["H", 0.1667, 0.6667, 0.3235], ["H", 0.3333, 0.0, 0.3235], ["H", 0.1667, 0.1667, 0.3235], ["H", 0.3333, 0.5, 0.3235], ["H", 0.5, 0.8333, 0.3235], ["H", 0.5, 0.3333, 0.3235], ["H", 0.6667, 0.6667, 0.3235], ["H", 0.8333, 0.0, 0.3235], ["H", 0.6667, 0.1667, 0.3235], ["H", 0.8333, 0.5, 0.3235], ["H", 0.0, 0.8333, 0.3235], ["H", 0.0, 0.3333, 0.3235], ["Si", 0.0016, 0.5018, 0.0074], ["Si", 0.1623, 0.8309, 0.9983], ["Si", 0.0041, 0.0059, 0.0015], ["Si", 0.1718, 0.3347, 0.0006], ["Si", 0.3298, 0.6637, 0.9988], ["Si", 0.3326, 0.1711, 0.9987], ["Si", 0.4994, 0.502, 0.9996], ["Si", 0.669, 0.8359, 0.9995], ["Si", 0.5031, 0.003, 0.998], ["Si", 0.6672, 0.3331, 0.9988], ["Si", 0.8356, 0.6731, 0.9996], ["Si", 0.8346, 0.1668, 0.9993], ["C", 0.1676, 0.6688, 0.0135], ["C", 0.3328, 0.001, 0.011], ["C", 0.1687, 0.1691, 0.0141], ["C", 0.3349, 0.5019, 0.0134], ["C", 0.4997, 0.8334, 0.0113], ["C", 0.5016, 0.3357, 0.0122], ["C", 0.6669, 0.6675, 0.0125], ["C", 0.8338, 0.0015, 0.0134], ["C", 0.6687, 0.1685, 0.0125], ["C", 0.8339, 0.5035, 0.0122], ["C", 0.0006, 0.8355, 0.0132], ["C", 0.0023, 0.3344, 0.0128], ["Si", 0.1676, 0.6677, 0.0528], ["Si", 0.3331, 0.0006, 0.0509], ["Si", 0.1676, 0.1669, 0.0524], ["Si", 0.3342, 0.5004, 0.052], ["Si", 0.5003, 0.8332, 0.0512], ["Si", 0.4997, 0.333, 0.0515], ["Si", 0.6664, 0.667, 0.0518], ["Si", 0.8325, 0.9998, 0.0521], ["Si", 0.6661, 0.1661, 0.0515], ["Si", 0.8327, 0.5008, 0.0526], ["Si", 0.0002, 0.8339, 0.052], ["Si", 0.0005, 0.3328, 0.0527], ["C", 0.1667, 0.5, 0.065], ["C", 0.3333, 0.8333, 0.065], ["C", 0.1667, 1.0, 0.065], ["C", 0.3333, 0.3333, 0.065], ["C", 0.5, 0.6667, 0.065], ["C", 0.5, 0.1667, 0.065], ["C", 0.6667, 0.5, 0.065], ["C", 0.8333, 0.8333, 0.065], ["C", 0.6667, 1.0, 0.065], ["C", 0.8333, 0.3333, 0.065], ["C", 0.0, 0.6667, 0.065], ["C", 0.0, 0.1667, 0.065], ["Si", 0.1667, 0.5, 0.1042], ["Si", 0.3333, 0.8333, 0.1042], ["Si", 0.1667, 1.0, 0.1042], ["Si", 0.3333, 0.3333, 0.1042], ["Si", 0.5, 0.6667, 0.1042], ["Si", 0.5, 0.1667, 0.1042], ["Si", 0.6667, 0.5, 0.1042], ["Si", 0.8333, 0.8333, 0.1042], ["Si", 0.6667, 1.0, 0.1042], ["Si", 0.8333, 0.3333, 0.1042], ["Si", 0.0, 0.6667, 0.1042], ["Si", 0.0, 0.1667, 0.1042], ["C", 0.1667, 0.6667, 0.1173], ["C", 0.3333, 0.0, 0.1173], ["C", 0.1667, 0.1667, 0.1173], ["C", 0.3333, 0.5, 0.1173], ["C", 0.5, 0.8333, 0.1173], ["C", 0.5, 0.3333, 0.1173], ["C", 0.6667, 0.6667, 0.1173], ["C", 0.8333, 0.0, 0.1173], ["C", 0.6667, 0.1667, 0.1173], ["C", 0.8333, 0.5, 0.1173], ["C", 0.0, 0.8333, 0.1173], ["C", 0.0, 0.3333, 0.1173], ["Si", 0.1667, 0.6667, 0.1563], ["Si", 0.3333, 0.0, 0.1563], ["Si", 0.1667, 0.1667, 0.1563], ["Si", 0.3333, 0.5, 0.1563], ["Si", 0.5, 0.8333, 0.1563], ["Si", 0.5, 0.3333, 0.1563], ["Si", 0.6667, 0.6667, 0.1563], ["Si", 0.8333, 0.0, 0.1563], ["Si", 0.6667, 0.1667, 0.1563], ["Si", 0.8333, 0.5, 0.1563], ["Si", 0.0, 0.8333, 0.1563], ["Si", 0.0, 0.3333, 0.1563], ["C", 1.0, 0.5, 0.1692], ["C", 0.1667, 0.8333, 0.1692], ["C", 0.0, 0.0, 0.1692], ["C", 0.1667, 0.3333, 0.1692], ["C", 0.3333, 0.6667, 0.1692], ["C", 0.3333, 0.1667, 0.1692], ["C", 0.5, 0.5, 0.1692], ["C", 0.6667, 0.8333, 0.1692], ["C", 0.5, 1.0, 0.1692], ["C", 0.6667, 0.3333, 0.1692], ["C", 0.8333, 0.6667, 0.1692], ["C", 0.8333, 0.1667, 0.1692], ["Si", 1.0, 0.5, 0.2084], ["Si", 0.1667, 0.8333, 0.2084], ["Si", 0.0, 0.0, 0.2084], ["Si", 0.1667, 0.3333, 0.2084], ["Si", 0.3333, 0.6667, 0.2084], ["Si", 0.3333, 0.1667, 0.2084], ["Si", 0.5, 0.5, 0.2084], ["Si", 0.6667, 0.8333, 0.2084], ["Si", 0.5, 1.0, 0.2084], ["Si", 0.6667, 0.3333, 0.2084], ["Si", 0.8333, 0.6667, 0.2084], ["Si", 0.8333, 0.1667, 0.2084], ["C", 0.1667, 0.6667, 0.2215], ["C", 0.3333, 0.0, 0.2215], ["C", 0.1667, 0.1667, 0.2215], ["C", 0.3333, 0.5, 0.2215], ["C", 0.5, 0.8333, 0.2215], ["C", 0.5, 0.3333, 0.2215], ["C", 0.6667, 0.6667, 0.2215], ["C", 0.8333, 0.0, 0.2215], ["C", 0.6667, 0.1667, 0.2215], ["C", 0.8333, 0.5, 0.2215], ["C", 0.0, 0.8333, 0.2215], ["C", 0.0, 0.3333, 0.2215], ["H", 0.1667, 0.6667, 0.2436], ["H", 0.3333, 0.0, 0.2436], ["H", 0.1667, 0.1667, 0.2436], ["H", 0.3333, 0.5, 0.2436], ["H", 0.5, 0.8333, 0.2436], ["H", 0.5, 0.3333, 0.2436], ["H", 0.6667, 0.6667, 0.2436], ["H", 0.8333, 0.0, 0.2436], ["H", 0.6667, 0.1667, 0.2436], ["H", 0.8333, 0.5, 0.2436], ["H", 0.0, 0.8333, 0.2436], ["H", 0.0, 0.3333, 0.2436], ["Al", 0.4894, 0.9304, 0.8946], ["Ca", 0.0162, 0.3605, 0.827], ["O", 0.8308, 0.4123, 0.7726], ["O", 0.4785, 0.6554, 0.646], ["Al", 0.8563, 0.8571, 0.953], ["Ca", 0.3208, 0.3753, 0.8752], ["O", 0.5146, 0.6187, 0.7668], ["O", 0.8645, 0.7613, 0.662], ["O", 0.9856, 0.6074, 0.8949], ["Ca", 0.3855, 0.4684, 0.6785], ["O", 0.6797, 0.8121, 0.8102], ["Ca", 0.6739, 0.4998, 0.937], ["O", 0.5094, 0.1657, 0.814], ["O", 0.6769, 0.002, 0.9038], ["O", 0.1084, 0.2446, 0.8508], ["O", 0.7547, 0.6049, 0.7404], ["O", 0.6979, 0.3632, 0.9031], ["O", 0.3081, 0.6485, 0.966], ["Ca", 0.0119, 0.6946, 0.6311], ["O", 0.9379, 0.3392, 0.913], ["Al", 0.0009, 0.4546, 0.7603], ["O", 0.9818, 0.3149, 0.7373], ["O", 0.1489, 0.8105, 0.9653], ["Ca", 0.3647, 0.0402, 0.8508], ["O", 0.3106, 0.7761, 0.6514], ["O", 0.2943, 0.955, 0.7578], ["O", 0.4554, 0.2729, 0.8642], ["O", 0.6061, 0.9503, 0.6502], ["O", 0.0143, 0.5505, 0.6715], ["Al", 0.3371, 0.3543, 0.9459], ["O", 0.0142, 0.0105, 0.6018], ["O", 0.841, 0.6733, 0.6009], ["O", 0.9979, 0.5159, 0.6017], ["O", 0.8497, 0.9625, 0.8631], ["O", 0.8361, 0.3564, 0.8544], ["Al", 0.6046, 0.6352, 0.735], ["O", 0.6819, 0.3462, 0.9656], ["O", 0.457, 0.0758, 0.9016], ["O", 0.4426, 0.3321, 0.9193], ["O", 0.834, 0.6888, 0.9652], ["Ca", 0.7035, 0.1881, 0.9368], ["O", 0.5409, 0.31, 0.7605], ["Ca", 0.0224, 0.3476, 0.693], ["Al", 0.826, 0.9732, 0.7987], ["O", 0.3955, 0.1586, 0.7125], ["O", 0.3491, 0.654, 0.6016], ["Ca", 0.0168, 0.3519, 0.6227], ["O", 0.7134, 0.566, 0.7965], ["Ca", 0.8303, 0.9765, 0.6371], ["Ca", 0.0515, 0.207, 0.7704], ["O", 0.4964, 0.9214, 0.8583], ["Ca", 0.5614, 0.7456, 0.8513], ["Al", 0.1709, 0.0151, 0.6153], ["Al", 0.5132, 0.26, 0.8967], ["O", 0.605, 0.0703, 0.7378], ["O", 0.5186, 0.2108, 0.6485], ["Al", 0.5863, 0.6269, 0.8001], ["O", 0.1659, 0.8604, 0.6004], ["O", 0.4928, 0.493, 0.599], ["O", 0.1811, 0.3287, 0.9673], ["O", 0.3304, 0.1631, 0.6001], ["Ca", 0.3684, 0.0113, 0.668], ["O", 0.4909, 0.5014, 0.9649], ["O", 0.2633, 0.4249, 0.919], ["Al", 0.1895, 0.8061, 0.7335], ["Ca", 0.7267, 0.1094, 0.8515], ["O", 0.1313, 0.9782, 0.8588], ["Ca", 0.49, 0.8017, 0.6864], ["Ca", 0.9336, 0.8104, 0.7627], ["O", 0.2671, 0.5722, 0.6997], ["O", 0.3381, 0.8754, 0.7098], ["Ca", 0.6722, 0.6434, 0.6296], ["O", 0.0015, 0.0067, 0.9677], ["O", 0.4736, 0.4688, 0.7197], ["Ca", 0.2892, 0.5246, 0.7472], ["Al", 0.0308, 0.0564, 0.8459], ["O", 0.8215, 0.133, 0.8076], ["Ca", 0.3323, 0.1413, 0.7859], ["Al", 0.3454, 0.4923, 0.6218], ["Ca", 0.6619, 0.1696, 0.7799], ["O", 0.3273, 0.1868, 0.9649], ["O", 0.6553, 0.8263, 0.6032], ["Al", 0.4725, 0.808, 0.6258], ["O", 0.3571, 0.7832, 0.9119], ["O", 0.8944, 0.9056, 0.9182], ["Al", 0.2022, 0.6088, 0.6676], ["O", 0.5128, 0.0129, 0.9645], ["O", 0.8385, 0.1571, 0.603], ["Ca", 0.8829, 0.6361, 0.6964], ["O", 0.8607, 0.9738, 0.7624], ["O", 0.0456, 0.8314, 0.7218], ["O", 0.1998, 0.4593, 0.6504], ["O", 0.6876, 0.8354, 0.9651], ["Ca", 0.1506, 0.5775, 0.9264], ["O", 0.6349, 0.3317, 0.6012], ["O", 0.11, 0.6305, 0.7469], ["Ca", 0.322, 0.9865, 0.9427], ["Al", 0.4322, 0.0352, 0.7305], ["Ca", 0.0537, 0.9906, 0.6874], ["Al", 0.874, 0.4203, 0.8896], ["Ca", 0.646, 0.1456, 0.6249], ["O", 0.6434, 0.7827, 0.7149], ["Al", 0.7072, 0.4703, 0.7666], ["O", 0.8516, 0.1743, 0.9663], ["O", 0.17, 0.9968, 0.6503], ["Ca", 0.0177, 0.2088, 0.9342], ["Ca", 0.9814, 0.802, 0.8857], ["Ca", 0.4837, 0.6998, 0.9359], ["Ca", 0.7769, 0.0245, 0.7229], ["Al", 0.4759, 0.2956, 0.6223], ["O", 0.4791, 0.9569, 0.6016], ["O", 0.1118, 0.434, 0.7851], ["O", 0.0045, 0.0153, 0.8094], ["O", 0.4894, 0.5354, 0.8303], ["Al", 0.7617, 0.9005, 0.8958], ["O", 0.3949, 0.3734, 0.6414], ["O", 0.6255, 0.7178, 0.8949], ["O", 0.934, 0.1134, 0.6819], ["Al", 0.4163, 0.2987, 0.7344], ["O", 0.2617, 0.2588, 0.7541], ["O", 0.1943, 0.3543, 0.6001], ["Ca", 0.6279, 0.3929, 0.8334]]}, "definitions": "The barrier for holes is the channel's valence edge less the insulator's, and that for electrons is the insulator's conduction edge less the channel's. By our own rule, the glass's valence edge passes over one filled level for every 20 anions, which in oxides usually puts it 0.2 to 0.7 eV under the highest, and with nitrogen can put it further. Its conduction edge passes over up to as many empty levels that are spread over fewer than ten atoms.", "run_times": ["r²SCAN and HSE06 on the channel's crystal (8 atoms): 8 s on 16 vCPUs (Intel Xeon).", "melt, quench and vibrations of the glass with PET-MAD, 6 runs (121 atoms): 2,445 to 3,901 s each on 4 vCPUs (AMD EPYC).", "r²SCAN relaxation of the glass in the DFT code, 6 runs (121 atoms): 90 to 848 s each on 16 vCPUs (AMD EPYC).", "levels of the glass in the DFT code, once with HSE06 and twice with dielectric-dependent PBE0, 6 runs (121 atoms): 281 to 535 s each on 16 vCPUs (AMD EPYC, Intel Xeon).", "melt and quench of the insulator on the channel with PET-MAD, 10 runs (290 atoms): 707 to 3,096 s each on 16 vCPUs (AMD EPYC, Intel Xeon).", "r²SCAN relaxation of the stack in the DFT code, 10 runs (386 atoms): 170 to 411 s each on 16 vCPUs (AMD EPYC, Intel Xeon)."]}